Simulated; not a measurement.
{"formula": "NpSe4Cl6", "space_group": "P-1", "property": "orbital make-up of the electronic states", "method": {"name": "r²SCAN+rVV10, with Löwdin's projections of the states", "program": "our DFT code", "known_error": "In our tests on 61 crystals, our DFT code and VASP agreed within 0.05 eV on a centre and 1 point on a share nine times in ten, but another choice of orbitals often changes a share by 10 to 60% of itself, and typically moves a centre by 0.1 eV, or by 0.3 for an early metal's d and 0.7 for a metal's p."}, "notes": ["Our DFT code projects the states on free atoms' orbitals, made orthogonal by Löwdin's method, and our own script averages over energy, so counts and shares are approximate.", "A shell's centre is the mean energy of the middle 80% of its filled states, over all its element's atoms, and its marks are the means around their 10% and 90% points. Its count includes its share of the bonds, so a formally empty shell has one too.", "Energies are from the valence-band top, and states are counted down to −12 eV, or −17 for Np 6d, Se 4p and Cl 3p. A shell may have gaps between its marks, so its centre is a mean and needn't be a level. Weight in a distant band can pull a mark far out, and the centre too.", "In reality the 5f states of Np are much changed by spin–orbit coupling and by correlation, which are left out, so their figures are only a rough guide.", "The shares of the highest filled and the lowest empty state are means over any states that are degenerate with them. Those within 0.3 eV can differ, since a flatter band nearby can outweigh that state.", "The rest of the states lies in shells that aren't named, such as most elements' outer s, or in no orbital, as between the atoms. Most metals' empty p shells aren't projected on, so their neighbours' counts and shares take in part of that weight.", "The d shell of Np is wide enough to take in part of the neighbours' states, so its weight in the filled states can be too high.", "These states are calculated without spin–orbit coupling, which would split Se 4p.", "The remaining notes are on the crystal's structure and ground state.", "A partly filled 5f shell has several states in r²SCAN, and a calculation can end in one that is up to 0.1 eV per atom above the lowest, with another gap and another ranking of the magnetic orders.", "The ground state's moments on neptunium are the spins alone, without the orbital moments that spin–orbit coupling brings. The real moments on neptunium, and their order, may be quite different, or they may vanish.", "r²SCAN puts the filled 5f levels of neptunium too high and the empty ones too low, so the real gap may be much wider than r²SCAN's, as it was by 1.5 to 2 eV in our tests of three dioxides.", "With spin–orbit coupling a gap in r²SCAN+rVV10 is usually too narrow, so it needn't be nearer the real one than the gap without.", "r²SCAN+rVV10 can choose the wrong magnetic order, or give one to a crystal that really has none."], "caution": "The crystal's structure or ground state is in some doubt; see the notes after the results.", "values": {"filled_shells": {"Np 6d": {"electrons_per_atom": 2.1, "centre_eV": null, "lower_mark_eV": null, "upper_mark_eV": -2.1}, "Np 5f": {"electrons_per_atom": 3.8, "centre_eV": -0.7, "lower_mark_eV": -2.2, "upper_mark_eV": -0.1}, "Se 4p": {"electrons_per_atom": 3.6, "centre_eV": null, "lower_mark_eV": null, "upper_mark_eV": -1.2}, "Cl 3p": {"electrons_per_atom": 5.4, "centre_eV": -2.23, "lower_mark_eV": -3.5, "upper_mark_eV": -1.3}}, "shares_within_0.3_eV_of_the_valence_band_top_percent": {"Np 5f": 79, "Cl 3p": 18, "Se 4p": 2, "the rest": 1}, "shares_within_0.3_eV_of_the_conduction_band_bottom_percent": {"Se 4p": 92, "Cl 3p": 6, "Np 5f": 1, "the rest": 1}, "shares_of_the_highest_filled_state_percent": {"Np 5f": 73, "Cl 3p": 26, "Se 4p": 1, "the rest": 1}, "shares_of_the_lowest_empty_state_percent": {"Se 4p": 93, "Cl 3p": 4, "Np 5f": 2, "the rest": 1}, "other_spins_edge_below_the_valence_band_top_eV": 0.89, "other_spins_edge_above_the_conduction_band_bottom_eV": 0.02, "top_and_bottom_have_opposite_spins": false}, "structure": {"cell": {"a": 7.297, "b": 7.206, "c": 8.131, "alpha": 96.93, "beta": 111.27, "gamma": 119.94}, "sites": [["Np", "1a", 0, 0, 0], ["Se", "2i", 0.1379, 0.762, 0.5026], ["Se", "2i", 0.2389, 0.5822, 0.6969], ["Cl", "2i", 0.2188, 0.1921, 0.8105], ["Cl", "2i", 0.2678, 0.3949, 0.2666], ["Cl", "2i", 0.3263, 0.9193, 0.1535]], "relaxed_in": "r²SCAN+rVV10", "starting_structure": "a guess, made by putting other elements into another crystal's structure, and relaxing or resizing it with learned potentials"}, "ground_state": {"method": "r²SCAN+rVV10", "program": "our DFT code", "energy_above_hull_meV_per_atom": 0, "magnetic_order": "ferromagnetic", "kind_of_order_is_decided_in_this_method": false}, "notes_on_the_results": {"notes": ["Part of Np 6d lies far down, among the s bands, which pull its lower mark down to −14.6 eV, and can pull its centre too, which comes out at −5.19 eV, so neither is given as a value.", "Part of Se 4p lies far down, among the s bands, which pull its lower mark down to −7.7 eV, and can pull its centre too, which comes out at −3.62 eV, so neither is given as a value.", "The remaining notes are on the crystal's structure and ground state.", "The crystal's relaxation moved far from the starting structure.", "The magnetic order is undecided, since the lowest states are too close to rank with confidence. The spins lie 7.2 Å or more apart and hardly couple, so they would be paramagnetic at all but the lowest temperatures.", "The gap depends on the order: in r²SCAN+rVV10 and on the same k-points, another state, with opposed spins and no net moment, has a gap that is 0.05 eV wider."]}, "run_times": {"this_property": ["Our DFT code, r²SCAN+rVV10 single point with density of states (11 atoms, 100 k-points, 720-point k-mesh for the density of states, spin-polarised): 8.5 min on 16 vCPUs (Intel Xeon)."]}}